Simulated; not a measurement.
{"formula": "LaSnSb3", "space_group": "Pbcm", "property": "Mössbauer parameters", "of": {"nucleus": "119Sn"}, "method": {"name": "r²SCAN+rVV10", "program": "dft", "known_error": "In our tests its isomer shifts missed 27 measured ones by 0.12 mm/s on average, and its splittings were typically a quarter off, and too large for tin(II)."}, "notes": ["The parameters are for atoms at rest. Velocities are for the γ ray of 23.87 keV. The splitting has the sign of eQVzz, for the excited level's tabulated quadrupole moment Q of −132 mb (Stone, IAEA, INDC(NDS)-0833, 2021).", "The isomer shift is against CaSnO₃ or SnO₂, from the density at the nucleus by a straight line that is fitted to the measured shifts of 27 sites. How well it ranks similar crystals hasn't been tested.", "Spin–orbit coupling is left out, which can move the gradients at and beside Sn and Sb. In our tests it moved some heavy elements' by next to nothing, and Bi's in Bi₂Se₃ by over half."], "values": {"sites": {"Sn": {"isomer_shift_mm_per_s": 3.18, "quadrupole_splitting_mm_per_s": 0.57, "Vzz_1e21_V_per_m2": -6.38, "asymmetry": 0.72, "Vzz_axis": "at 82° to its shortest bond (to Sb)"}}}, "structure": {"cell": {"a": 14.724, "b": 6.203, "c": 6.428}, "sites": [["La", "4d", 0.1717, 0.0003, 0.25], ["Sn", "4c", 0.3902, 0.25, 0], ["Sb", "4c", 0.0002, 0.25, 0], ["Sb", "4d", 0.2381, 0.5031, 0.25], ["Sb", "4d", 0.4001, 0.8015, 0.25]], "relaxed_in": "r²SCAN+rVV10", "starting_structure": "a calculated one from the Alexandria database"}, "ground_state": {"method": "r²SCAN+rVV10", "program": "dft", "energy_above_hull_meV_per_atom": 101, "magnetic_order": "none"}, "notes_on_the_results": {"notes": ["By Löwdin's projections, Sn's valence shell holds 1.77 s and 2.14 p electrons, of which the p orbital along the axis of Vzz holds 0.75 electrons, and the two across it 0.70 each on average. These counts move charge from anions to cations, so they compare only between sites with like neighbours, and to about 0.03 electron. In our tests an imbalance of under 0.2 electron followed the gradient poorly. In a few test crystals an s electron was worth about +3.6 mm/s of shift, and a p electron −0.4."]}, "run_times": {"this_property": ["r²SCAN+rVV10 single point with electric field gradients, 2 runs (20 atoms): 43 s (168 k-points) and 68 s (300 k-points) on 16 vCPUs (Intel Xeon).", "r²SCAN+rVV10 single point (20 atoms, 168 k-points): 78 s on 16 vCPUs (Intel Xeon).", "Together these used 50 vCPU-minutes."]}}